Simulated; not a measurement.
{"formula": "SiC", "space_group": "P6_3mc", "property": "point defect", "of": {"defect": "Ta on Si's site", "site": ["Si", "2a", 0, 0, 0]}, "method": {"name": "DD-RSH-CAM supercell at one k-point, with the atoms relaxed from where r²SCAN left them after a search in PBEsol, and corrected for its size, with r²SCAN's changes of energy in a larger supercell of 184 atoms", "program": "VASP 6.6.1, with our DFT code for the band gap and the permittivities, and pydefect 0.10.1 for the correction", "known_error": "Seventeen donors' levels were 0.19 eV from measured ones on average, but the six deeper than 0.1 eV were 0.4 off and the worst 1.7; those tests had no larger supercell and no relaxation in the hybrid. This method failed a later check on impurities of many sorts, though it would have passed without the cases in Ge. It missed 6 of 24 measured levels, and we allowed at most a fifth. With each missed one put at a band edge, it was off by 19% of the gap on average, and a guess of mid-gap by 28%. That leaves out 82 more, which it hadn't settled or hadn't been run for. Of the 17 in hosts other than Ge it missed 3, and was off by 14%, against that guess's 25%."}, "notes": ["VASP then relaxed the perfect cell and five of the defect's structures in DD-RSH-CAM, on the same lattice. The perfect cell's atoms hardly moved. The valence-band top is the perfect cell's highest level, moved by r²SCAN's step from its k-point to the true top, and the gap of 3.4 eV is DD-RSH-CAM's by our DFT code. DD-RSH-CAM's share of exact exchange falls from 100% at short range to 15% at long range, which is the inverse of the crystal's electronic permittivity, and is half way between at 0.3 Å.", "Where Ta has a partly filled d or f shell, its levels are less sure, since its starting structures and spins come from semilocal functionals, and a hybrid too can misplace such a shell.", "Each charge's spin was chosen at a k-point that splits degenerate levels, and in PBEsol unless another came close there, so a higher one may be the true one. Only the nearest neighbours are listed, so longer bonds may be left out. An element's sites are numbered in the order in which the structure lists them.", "Spin–orbit coupling is left out, though it is strong in the 5d shell of Ta, so any level or spin that involves that shell is less sure.", "The remaining notes are on the crystal's structure and ground state.", "A crystal with this formula and space group has been made, but this one began from another, predicted structure, and needn't have the same arrangement of atoms.", "The gap in r²SCAN is typically 20 to 30% too narrow, by our tests."], "caution": "Some of these results are doubtful; see the notes after them.", "values": {"host_band_gap_eV": 3.36, "stable_charges": [1, 0, -1], "further_charges_may_be_stable": true, "transition_levels": [{"charges": "+1/0", "above_valence_band_eV": 2.61, "below_conduction_band_eV": 0.75}, {"charges": "0/-1", "above_valence_band_eV": 3.28, "below_conduction_band_eV": 0.08}], "capture_of_a_carrier": {"charge_before": 0, "captures": "hole", "zero_phonon_line_eV": 2.61, "relaxation_energy_eV": 0.36, "mean_phonon_energy_meV": 82, "huang_rhys_factor": 4.4, "classical_barrier_to_nonradiative_capture_eV": 3.57, "emission_peak_if_radiative_eV": 2.26, "emission_width_at_300_K_eV": 0.42}}, "structure": {"cell": {"a": 3.078, "c": 10.076}, "sites": [["Si", "2a", 0, 0, 0], ["Si", "2b", "1/3", "2/3", 0.2501], ["C", "2a", 0, 0, 0.1874], ["C", "2b", "1/3", "2/3", 0.4381]], "relaxed_in": "r²SCAN", "starting_structure": "a calculated one from the Alexandria database"}, "ground_state": {"method": "r²SCAN", "program": "our DFT code", "energy_above_hull_meV_per_atom": 0, "magnetic_order": "none"}, "notes_on_the_results": {"notes": ["Charges from +1 to −3 were calculated, in a supercell of 96 atoms whose images lie 10.1 Å apart. There, at one mean-value k-point, away from Γ, VASP relaxed 43 defect structures with PBEsol, and then, with r²SCAN, the best at each charge that the defect held. A relaxation stops, often at its first step in the second functional, once it is predicted to gain under 4 meV more in the first or 8 meV in the second, and that gain is counted. One that runs out of steps may have up to 50 meV left. The size correction (after Kumagai and Oba) uses a static permittivity of 9.8 to 10.4 by axis. Each of two sites of Si had its own search through the charges. The numbers here are for the site Si1, on which the defect costs least in r²SCAN, to within 0.05 eV, at a charge of 0.", "With r²SCAN, VASP also relaxed the states that are stable or nearly so in a larger supercell, of 184 atoms whose images lie 13.0 Å apart, and corrected them likewise. That changed their energies by −0.06 eV at +1 and −0.04 eV at 0. DD-RSH-CAM wasn't run in that cell, and its energies at those charges are given the same changes.", "As the Fermi level rises through the gap, the defect's charge goes from +1 to 0, then −1. (+1/0) lies 2.61 eV above the valence-band top and 0.75 eV below the conduction-band bottom. (0/−1) lies 3.28 eV above the valence-band top and 0.08 eV below the conduction-band bottom.", "Counting from the valence-band top, the study from r²SCAN's energies, in HSE06's gap of 3.1 eV, has (+1/0) at 2.35 eV. That puts (+1/0) 0.80 eV below HSE06's conduction-band bottom. That study's energy at a charge of 0 isn't plain r²SCAN's, whose self-interaction tends to spread a carrier. The trapped electron's energy is taken from its orbital, as calculated in the same structure without that carrier.", "At a charge of +1, it has 4 C at 2.01 Å, where Si had 4 C at 1.88 Å. At a charge of 0, with one unpaired electron and 78% of the atoms' spin on one Ta, it has 4 C at 2.02 to 2.10 Å, where Si had 4 C at 1.88 Å. At a charge of −1, with two unpaired electrons and 78% of the atoms' spin on one Ta, it has 4 C at 2.06 to 2.20 Å, where Si had 4 C at 1.88 Å, and lies 0.3 Å off the site.", "The defect's own relaxation in DD-RSH-CAM gained 0.00 eV at +1, 0.01 eV at 0 and 0.00 eV at −1. With self-interaction taken out, the study in r²SCAN traps an electron 0.80 eV from the conduction-band bottom, at a charge of 0. Methods can differ by half an eV or more on such a carrier, even on one structure.", "At a charge of 0 the defect can capture a hole from the valence-band top, which frees 2.61 eV. The atoms then move, by 1.6 amu^½ Å in mass-weighted distance, and give 0.36 eV to phonons, so the emission peaks at 2.26 eV. Of that relaxation, 0.10 eV is the correction for the cell's size, mostly for the ions' polarisation beyond it. The motion and its forces are only those within the cell. By the forces that set off that motion, the phonons' mean energy is 82 meV, and so the Huang–Rhys factor is 4.4. That makes the band 0.40 eV wide at half its height in the cold, and 0.42 eV at 300 K. The two states' parabolas cross 3.6 eV up, which is the classical barrier to capture without light. Any error in DD-RSH-CAM's gap passes into these energies. Stiff modes rule the phonons' mean energy, so the Huang–Rhys factor is a lower bound. This isn't the light of a transition within Ta's own d or f shells, which wasn't calculated. This hybrid's light wasn't checked against measurement.", "The levels on the other site are only for information, and are from r²SCAN's energies in the first supercell, counted from HSE06's valence-band top. On Si2 it costs 0.12 eV more in mid-gap, and has (+1/0) at 2.31 eV.", "These further numbers aren't settled. A state at a charge of −2 isn't counted, since a carrier is held only weakly or loosely, and a distortion that wasn't calculated might trap it. If it is counted, then by DD-RSH-CAM's own states, at +1, 0, −1 and −2, the uncounted state at a charge of −2 misses being stable by 0.48 eV. The energy of so spread an electron depends on the cell. At its one k-point, the perfect crystal's lowest empty level lies 0.46 eV above the conduction-band bottom, and the electron gains up to 0.27 eV by exchange with itself.", "No starting structure put a second electron into the first one's distortion, so a state with two may lie lower than any here, which would deepen its level or add one.", "The level (0/−1) lies so near the conduction-band bottom that the charge −1 may not be stable.", "The functionals r²SCAN, HSE06 and DD-RSH-CAM agree that this defect can turn positive (a donor level), but not on whether it can also turn negative (an acceptor level): in r²SCAN and HSE06 it is stable at a charge of +1 and 0; in DD-RSH-CAM at +1, 0 and −1. A level counts here however deep it is, and needn't dope the crystal. Further charges may be stable in each. The one level that can be compared is (+1/0): r²SCAN, HSE06 and DD-RSH-CAM put it 75%, 80% and 78% of the way up their gaps, and differ by 5% of the gap. These results aren't independent: each hybrid starts from r²SCAN's structures and spins and tries no other charge, and r²SCAN takes HSE06's band edges.", "Across a series of dopants on Si's site in this crystal, r²SCAN, HSE06 and DD-RSH-CAM agree on the trend of the levels that all three give as values. Among 8 dopants, 39 pairs of those levels have the same charges and lie at least 5% of the gap apart in some functional, and all three put 39 of these pairs in the same order. That leaves out any level that one of them doesn't settle, on which they may agree less. On whether a dopant can turn positive, negative, both or neither anywhere in the gap, they agree for 6 of the 8 whose stable charges all three give."]}, "run_times": {"this_property": ["Our DFT code, r²SCAN DFPT permittivity and Born charges with their ground state (8 atoms, 192 k-points, further k-points of its own for the field's response): 10 s on 4 vCPUs (AMD EPYC).", "Our DFT code, RPA@r²SCAN dielectric matrix at one q-point with its ground state (8 atoms, 9 k-points, 742 empty bands, 150 eV screening cutoff): 9 s on 4 vCPUs (AMD EPYC).", "Our DFT code, DD-RSH-CAM single point (8 atoms, 192 k-points): 10 s on 16 vCPUs (AMD EPYC).", "Our DFT code, DD-RSH-CAM's screened stand-in single point with band energies (8 atoms, 192 k-points, bands at 2 k-points): 21 s on 16 vCPUs (AMD EPYC).", "Our DFT code, r²SCAN single point (8 atoms, 192 k-points): 10 s on 4 vCPUs (Intel Xeon).", "Our DFT code, HSE06 single point with band energies (8 atoms, 192 k-points, bands at 2 k-points): 10 s on 16 vCPUs (Intel Xeon).", "Our DFT code, r²SCAN single point with band energies (8 atoms, 300 k-points, bands at 4 k-points): 7 s on 4 vCPUs (Intel Xeon).", "Our DFT code, r²SCAN DFPT Γ-point phonons, permittivity and Born charges with their ground state (8 atoms, 192 k-points, further k-points of its own for the field's response): 13 s on 16 vCPUs (Intel Xeon).", "pydefect, finite-size charge corrections, 67 runs: 2 to 5 s each on 4 vCPUs (AMD EPYC), summing to 2.6 min.", "Its runs, timed or not, include those on the perfect crystal, and the semilocal search for the defect's structures."]}}